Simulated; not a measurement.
{"formula": "Na2MgSi", "space_group": "P6_3/mmc", "property": "effective masses", "method": {"name": "r²SCAN without spin–orbit coupling or phonons, as the bare bands' conductivity masses, averaged over each edge's carriers at 300 K", "program": "The DFT code and BoltzTraP2 26.3.1"}, "notes": ["A carrier's mass is the harmonic mean over directions.", "The distance to the next band is the least at one k-point, among the states within 0.1 eV of the edge.", "Coordinates of k are in the reciprocal axes of the conventional cell."], "caution": "Some of these results are doubtful; see the notes after them.", "values": {"electron_mass_mₑ": 0.28, "electron_masses_by_direction_mₑ": {"in the ab plane": 0.25, "along c": 0.35}, "electron_density_of_states_mass_mₑ": 0.43, "effective_density_of_conduction_states_at_300_K_per_cm3": 7e+18, "conduction_bottom_at": "K", "distance_to_the_next_conduction_band_eV": 2.59, "hole_mass_mₑ": 0.63, "hole_masses_by_direction_mₑ": {"in the ab plane": 0.42, "along c": 25}, "hole_density_of_states_mass_mₑ": 3.3, "effective_density_of_valence_states_at_300_K_per_cm3": 1.5e+20, "valence_top_at": "near k = (0.03, 0, 0)", "distance_to_the_next_valence_band_eV": 0.0}, "structure": {"cell": {"a": 4.749, "c": 9.634}, "sites": [["Na", "4f", "1/3", "2/3", 0.5791], ["Mg", "2b", 0, 0, 0.25], ["Si", "2c", "1/3", "2/3", 0.25]], "relaxed_in": "r²SCAN", "starting_structure": "a calculated one from the Alexandria database"}, "ground_state": {"method": "r²SCAN", "program": "dft", "energy_above_hull_meV_per_atom": 5, "magnetic_order": "none"}, "notes_on_the_results": {"notes": ["The gap of these bands, 0.22 eV, is well under HSE06's with spin–orbit coupling, 0.37, so a light band's mass is probably too light.", "The remaining notes are on the crystal's structure and ground state.", "Learned potentials relaxed some other structures of this formula and put them higher, and DFT didn't calculate them, so one may still be lower.", "In r²SCAN, a gap as narrow as this crystal's is often half the real one, or less."], "on_the_method": {"known_error": "These bands' gap is far from HSE06's, which our tests don't cover, and a light band's mass can then be off by a factor of two or more."}}, "run_times": {"this_property": ["r²SCAN single point with band energies, 2 runs (8 atoms, 196 k-points): 3 s (bands at 1 k-point) and 5 s (bands at 36 k-points) on 4 vCPUs (AMD EPYC).", "r²SCAN single point with band energies, 5 runs (8 atoms, 196 k-points): from 5 s (bands at 150 k-points) to 12 s (bands at 320 k-points) on 16 vCPUs (Intel Xeon), summing to 41 s.", "BoltzTraP2, band interpolation and Boltzmann transport (8 atoms, 5 bands, 456 irreducible k-points): 36 s on 4 vCPUs (AMD EPYC).", "Together these used 14 vCPU-minutes."]}}